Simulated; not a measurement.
{"formula": "Sc2NiPdC", "space_group": "P4/mmm", "property": "plasma frequency and Fermi velocity", "method": {"name": "r²SCAN", "program": "The DFT code and BoltzTraP2 26.3.1", "known_error": "In our tests on 28 metals, its plasma frequencies missed the measured ones by 13% in the median and were mostly too high, most of all in the magnets Fe and FeSn, at 1.7 and 2.6 times the measured."}, "notes": ["BoltzTraP2 interpolated the bands from 11466 irreducible k-points. The sums over the Fermi surface are at 300 K, without spin–orbit coupling. The plasma frequency is Drude's, unscreened. All electrons are taken to have one mean free path λ, which isn't calculated. Correlations that make electrons heavier are left out."], "values": {"plasma_frequency_eV": 3.27, "rms_fermi_velocity_1e5_m_per_s": 3.79, "resistivity_times_mean_free_path_1e-16_ohm_m2": 19.5, "lowest_plasma_frequency_eV": 3.04, "highest_plasma_frequency_eV": 3.69, "resistivity_times_mean_free_path_along_best_axis_1e-16_ohm_m2": 13.9, "resistivity_times_mean_free_path_along_worst_axis_1e-16_ohm_m2": 24.4}, "structure": {"cell": {"a": 4.561, "c": 3.596}, "sites": [["Sc", "2e", 0, 0.5, 0.5], ["Ni", "1a", 0, 0, 0], ["Pd", "1c", 0.5, 0.5, 0], ["C", "1b", 0, 0, 0.5]], "relaxed_in": "r²SCAN", "starting_structure": "a calculated one from the Alexandria database"}, "ground_state": {"method": "r²SCAN", "program": "dft", "energy_above_hull_meV_per_atom": 48, "magnetic_order": "none"}, "notes_on_the_results": {"notes": ["The plasma frequency is 3.04 eV in the ab plane and 3.69 along c, with a root mean square of 3.27. On their own k-mesh, these sums have 0.43 states per eV and atom at the Fermi level.", "The resistivity times λ is 24.4 × 10⁻¹⁶ Ω m² in the ab plane and 13.9 along c, with a harmonic mean of 19.5."]}, "run_times": {"this_property": ["r²SCAN single point with band energies, 7 runs (5 atoms, 588 k-points): from 9 s (bands at 100 k-points) to 16 s (bands at 320 k-points) on 4 vCPUs, summing to 85 s.", "r²SCAN single point with band energies, 10 runs (5 atoms, 588 k-points): from 7 s (bands at 612 k-points) to 17 s (bands at 1,911 k-points) on 16 vCPUs (AMD EPYC), summing to 1.9 min.", "BoltzTraP2, band interpolation and Boltzmann transport, 4 runs (5 atoms): from 5 s (4 bands, 100 irreducible k-points) to 24 s (5 bands, 1,573 irreducible k-points) on 4 vCPUs (AMD EPYC), summing to 43 s.", "BoltzTraP2, band interpolation and Boltzmann transport, 2 runs (5 atoms, 5 bands): 2.8 min (4,279 irreducible k-points) and 12 min (11,466 irreducible k-points) on 32 vCPUs (AMD EPYC).", "Together these used 8.8 vCPU-hours."]}}